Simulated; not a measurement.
{"formula": "HfWO4", "space_group": "Cmmm", "property": "relaxed structure and formation energy", "method": {"name": "r²SCAN+U (U = 3 eV on W)", "program": "dft", "known_error": "On oxides and halides with a U in our tests, it missed measured formation enthalpies by 0.03 eV per atom and volumes by 1% on average. Its competing phases and elements may have used one too. Put on one zero, their energies agreed within 0.13 meV per atom in nine of ten, but about one magnetic run in fifty ended in another state."}, "notes": ["A learned potential took the relaxation's first steps, and DFT finished it. No distortion of lower symmetry was looked for, except any that an order of spins or orbitals brings, so the crystal may be unstable against one.", "The values with spin–orbit coupling rest on a further run, with no atom moved and the spins started along c. All the others leave it out.", "The hull is built from a list of measured and predicted phases of these elements, in the same method. Most of those were relaxed by a learned potential and then loosely by DFT, which in a few left the potential's cell as it was.", "The energies of the metals with a U, and of O₂, F₂ and Cl₂, each have a shift that is fitted to measured formation enthalpies.", "A label such as O1 counts that element's sites, in the structure's order.", "The formation energy is relative to hcp Hf, W's fitted energy and O₂'s fitted energy.", "Our list of phases has no other structure of this formula, so none was compared.", "Its gap is called direct or indirect in the zone of the magnetic cell, which is twice as large as the crystal's primitive cell and folds its bands.", "The formation energy isn't corrected for spin–orbit coupling.", "The gap in r²SCAN+U may be too narrow, but a U on Mo or W can also open a gap in a crystal that is really a metal.", "The magnetic orders were compared without spin–orbit coupling, which is strong on W, and can change which is lowest.", "r²SCAN+U can choose the wrong magnetic order, or give one to a crystal that really has none."], "caution": "Some of these results are doubtful; see the notes after them.", "structure": {"cell": {"a": 6.707, "b": 6.792, "c": 3.211}, "sites": [["Hf", "2a", 0, 0, 0], ["W", "2c", 0.5, 0, 0.5], ["O", "4h", 0.1996, 0, 0.5], ["O", "4i", 0, 0.3049, 0]], "relaxed_in": "r²SCAN+U (U = 3 eV on W)", "before_relaxation": {"source": "a calculated one from the Alexandria database", "space_group": "Cmmm", "cell": {"a": 6.785, "b": 6.851, "c": 3.257}, "sites": [["Hf", "2a", 0, 0, 0], ["W", "2c", 0.5, 0, 0.5], ["O", "4h", 0.1963, 0, 0.5], ["O", "4i", 0, 0.3038, 0]]}}, "values": {"formation_energy_eV_per_atom": -2.877, "energy_above_hull_meV_per_atom": 67, "band_gap_eV": 1.26, "gap_is_direct": false, "least_direct_gap_eV": 1.45, "density_g_per_cm3": 9.68, "volume_Å3_per_atom": 12.19, "magnetic_order": "antiferromagnetic", "kind_of_order_is_decided_in_this_method": true, "net_moment_μB_per_formula_unit": 0.0, "band_gap_with_spin_orbit_eV": 1.3, "dimensions_of_bonding": 3, "is_polar": false, "nearest_neighbours_Å": {"W–O": 2.01, "Hf–O": 2.07}, "neighbours": {"Hf": "6 O (2 at 2.07 and 4 at 2.09 Å) [HfO₆ octahedron, angles 80 to 100°]", "W": "6 O (2 at 2.01 and 4 at 2.08 Å) [WO₆ octahedron, angles 79 to 101°]", "O1": "1 W at 2.01 Å and 2 Hf at 2.09 Å", "O2": "1 Hf at 2.07 Å and 2 W at 2.08 Å"}, "shortest_distances_of_other_pairs_Å": {"Hf–Hf": 3.21, "W–W": 3.21, "Hf–W": 3.72}, "lowest_mixture_of_other_formulas": [{"formula": "HfO2", "space_group": "P2_1/c", "share_of_atoms": 0.5, "formation_energy_eV_per_atom": -3.9, "structure_is_from": "the Materials Project"}, {"formula": "WO2", "space_group": "P4_2/mnm", "share_of_atoms": 0.5, "formation_energy_eV_per_atom": -1.988, "structure_is_from": "the Materials Project"}], "energy_above_that_mixture_meV_per_atom": 67}, "notes_on_the_results": {"notes": ["One compound that might be among its lowest competing phases, W₈O₂₁ (from the Materials Project, space group Pbam, with 116 atoms in its primitive cell), went uncalculated, so the energy above the hull may be too low.", "Occupations of the d shells' natural orbitals, out of 1 for each spin, with U = 3 eV on W: W, majority 0.98, 0.97, 0.33, 0.32, 0.21 and minority 0.31, 0.29, 0.17, 0.15, 0.11.", "The electrons with a U may settle in several states, and this is the lowest that a search found in this cell.", "A U works against bonds between atoms of Mo or W, and favours moments in their place: in our tests with r²SCAN, it removed the pairs of MoO₂'s measured structure, and took the real La₂Mo₂O₇ from 9 to 67 meV per atom above the hull. Here such atoms have moments and lie near enough to bond, so those moments, the structure and any gap may be false, and the crystal may seem more stable than it is."]}, "run_times": {"relaxation_and_ground_state": ["The learned potential PET-MAD, first guess at the structure, which DFT may not use (6 atoms): 13 s on 4 vCPUs (AMD EPYC).", "r²SCAN+U single point, 12 runs: from 6 s (6 atoms, 128 k-points, spin-polarised) to 14 s (6 atoms, 360 k-points, spin-polarised, light settings) on 4 vCPUs (AMD EPYC), summing to 1.9 min.", "r²SCAN+U single point, 7 runs (spin-polarised, light settings): from 6 s (12 atoms, 180 k-points) to 19 s (24 atoms, 100 k-points) on 16 vCPUs, summing to 80 s.", "r²SCAN+U search for the lowest filling of the orbitals, 2 runs (spin-polarised, light settings): 7 s (12 atoms, 3×3×3 k-mesh) and 29 s (6 atoms, 45 k-points) on 4 vCPUs (AMD EPYC).", "r²SCAN+U relaxation (6 atoms, 252 k-points, spin-polarised, 9 steps): 23 s on 4 vCPUs (AMD EPYC).", "r²SCAN+U relaxation, 7 runs (spin-polarised): from 10 s (6 atoms, 240 k-points, 4 steps) to 52 s (24 atoms, 336 k-points, 2 steps) on 16 vCPUs, summing to 3.2 min.", "r²SCAN+U single point with band energies, 3 runs (12 atoms, 672 k-points, spin-polarised): from 20 s (bands at 54 k-points) to 21 s (bands at 136 k-points) on 16 vCPUs (AMD EPYC), summing to 61 s.", "r²SCAN+U+SOC single point with band energies (12 atoms, 36 k-points, bands at 13 k-points): 28 s on 16 vCPUs (AMD EPYC).", "Together these used 1.8 vCPU-hours."]}}